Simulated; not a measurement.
{"formula": "Nb2Fe3Rh", "space_group": "P6_3/mmc", "property": "plasma frequency and Fermi velocity", "method": {"name": "r²SCAN", "program": "The DFT code and BoltzTraP2 26.3.1", "known_error": "In our tests on 28 metals, its plasma frequencies missed the measured ones by 13% in the median and were mostly too high, most of all in the magnets Fe and FeSn, at 1.7 and 2.6 times the measured."}, "notes": ["BoltzTraP2 interpolated the bands from 280 irreducible k-points. The sums over the Fermi surface are at 300 K, without spin–orbit coupling. The plasma frequency is Drude's, unscreened. All electrons are taken to have one mean free path λ, which isn't calculated. Correlations that make electrons heavier are left out.", "These are the figures of the magnetic order that is given, and can change much with that order.", "The remaining notes are on the crystal's structure and ground state.", "r²SCAN puts the magnetic metals Cr, Fe and Co too low in energy beside many of their compounds, so one that has been made can seem unstable, most of all where that element is among its competing phases.", "r²SCAN can give a metal moments that are too large, or that the real one lacks, and can choose the wrong order."], "values": {"plasma_frequency_eV": 2.31, "rms_fermi_velocity_1e5_m_per_s": 1.67, "resistivity_times_mean_free_path_1e-16_ohm_m2": 17.4, "lowest_plasma_frequency_eV": 1.81, "highest_plasma_frequency_eV": 2.52, "resistivity_times_mean_free_path_along_best_axis_1e-16_ohm_m2": 15.5, "resistivity_times_mean_free_path_along_worst_axis_1e-16_ohm_m2": 23.1}, "structure": {"cell": {"a": 4.918, "c": 8.134}, "sites": [["Nb", "4f", "1/3", "2/3", 0.0574], ["Fe", "6h", 0.8269, 0.6538, 0.25], ["Rh", "2a", 0, 0, 0]], "relaxed_in": "r²SCAN", "starting_structure": "a calculated one from the Alexandria database"}, "ground_state": {"method": "r²SCAN", "program": "dft", "energy_above_hull_meV_per_atom": 59, "magnetic_order": "antiferromagnetic"}, "notes_on_the_results": {"notes": ["The plasma frequency is 2.52 eV in the ab plane and 1.81 along c, with a root mean square of 2.31. On their own k-mesh, these sums have 1.03 states per eV and atom at the Fermi level.", "The resistivity times λ is 15.5 × 10⁻¹⁶ Ω m² in the ab plane and 23.1 along c, with a harmonic mean of 17.4."]}, "run_times": {"this_property": ["r²SCAN single point with band energies, 5 runs (12 atoms, 600 k-points, spin-polarised): from 35 s (bands at 56 k-points) to 92 s (bands at 320 k-points) on 16 vCPUs, summing to 4.9 min.", "BoltzTraP2, band interpolation and Boltzmann transport, 3 runs (12 atoms, 24 bands): from 6 s (56 irreducible k-points) to 8 s (280 irreducible k-points) on 4 vCPUs (AMD EPYC), summing to 20 s.", "Together these used 79 vCPU-minutes."]}}